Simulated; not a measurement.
{"formula": "FePO4", "space_group": "Cmcm", "property": "electric field gradients and quadrupole couplings", "method": {"name": "r²SCAN+U (U = 2.5 eV on Fe)", "program": "dft", "known_error": "In our tests on 74 crystals, none a known magnet or with a U, 83 quadrupole couplings lay typically 10% from the measured ones, but small ones can be far off, and in four salts with nearly degenerate d orbitals Fe's Mössbauer splittings were mostly 1.6 to 3 times too large."}, "notes": ["The gradients are for atoms at rest. Vzz is the tensor's principal value of largest size. A coupling is the size of eQVzz/h, for the isotope's tabulated quadrupole moment Q (Stone, IAEA, INDC(NDS)-0833, 2021). A site's number counts its element's sites in the structure's order.", "The gradients are those of the magnetic state, whose order, uneven filling of the orbitals or slight distortion can give a site a gradient or an asymmetry that the structure's symmetry forbids. Where it makes a site's atoms differ, the largest is given. An NQR line leaves out the hyperfine field of that order, which would split it.", "The remaining notes are on the crystal's structure and ground state.", "In our tests on oxides, the gap in r²SCAN with a U missed measured ones by 0.5 eV on average, and was about as often too wide as too narrow.", "r²SCAN+U can choose the wrong magnetic order, or give one to a crystal that really has none."], "caution": "Some of these results are doubtful; see the notes after them.", "structure": {"cell": {"a": 5.233, "b": 7.805, "c": 6.363}, "sites": [["Fe", "4a", 0, 0, 0], ["P", "4c", 0, 0.3491, 0.25], ["O", "8f", 0, 0.2423, 0.0511], ["O", "8g", 0.2432, 0.4659, 0.25]], "relaxed_in": "r²SCAN+U (U = 2.5 eV on Fe)", "starting_structure": "a calculated one from the Materials Project"}, "values": {"sites": {"Fe": {"Vzz_1e21_V_per_m2": -9.95, "asymmetry": 0.15}, "P": {"Vzz_1e21_V_per_m2": -1.21, "asymmetry": 0.82}, "O1": {"Vzz_1e21_V_per_m2": 9.54, "asymmetry": 0.41, "Vzz_axis": "at 14° to its shortest bond (to P)", "isotope": "17O", "quadrupole_coupling_size_MHz": 5.91, "highest_NQR_line_MHz": 1.72}, "O2": {"Vzz_1e21_V_per_m2": 9.26, "asymmetry": 0.88, "Vzz_axis": "towards a neighbouring P", "isotope": "17O", "quadrupole_coupling_size_MHz": 5.73, "highest_NQR_line_MHz": 1.55}}}, "ground_state": {"method": "r²SCAN+U", "program": "dft", "energy_above_hull_meV_per_atom": 0, "magnetic_order": "antiferromagnetic"}, "notes_on_the_results": {"notes": ["By Löwdin's projections, O1's p orbital along the axis of Vzz holds 1.57 electrons, and the two across it 1.78 each on average; O2's p orbital along the axis of Vzz holds 1.58 electrons, and the two across it 1.79 each on average. These counts move charge from anions to cations, so they compare only between sites with like neighbours, and to about 0.03 electron. They can explain a change of tens of percent in a gradient, but no smaller one.", "Where the asymmetry is near 1, Vzz's sign and axis say little.", "The remaining notes are on the crystal's structure and ground state.", "In rougher runs, whose k-points may differ, another magnetic order has nearly the lowest one's energy, and a gap in r²SCAN+U that is about 0.3 eV narrower."]}, "run_times": {"this_property": ["r²SCAN+U single point with electric field gradients (12 atoms, 320 k-points, spin-polarised): 24 s on 16 vCPUs (AMD EPYC).", "r²SCAN+U single point (12 atoms, 320 k-points, spin-polarised): 24 s on 16 vCPUs (AMD EPYC).", "Together these used 13 vCPU-minutes."]}}